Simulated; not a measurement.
{"formula": "La2PtZnIn", "space_group": "P2_1/m", "property": "electric field gradients and quadrupole couplings", "method": {"name": "r²SCAN", "program": "dft", "known_error": "These runs use's own PAW data, which differ from the ground state's."}, "notes": ["The gradients are for atoms at rest. Vzz is the tensor's principal value of largest size. A coupling is the size of eQVzz/h, for the isotope's tabulated quadrupole moment Q (Stone, IAEA, INDC(NDS)-0833, 2021). A site's number counts its element's sites in the structure's order.", "Spin–orbit coupling is left out, which can move the gradients at and beside Pt and In. In our tests it moved some heavy elements' by next to nothing, and Bi's in Bi₂Se₃ by over half.", "We haven't compared a gradient at Pt with measurement, so the known error doesn't cover it."], "caution": "Some of these results are doubtful; see the notes after them.", "values": {"sites": {"La1": {"Vzz_1e21_V_per_m2": 8.71, "asymmetry": 0.2, "isotope": "139La", "quadrupole_coupling_size_MHz": 43.4, "highest_NQR_line_MHz": 9.26}, "La2": {"Vzz_1e21_V_per_m2": 8.69, "asymmetry": 0.07, "isotope": "139La", "quadrupole_coupling_size_MHz": 43.3, "highest_NQR_line_MHz": 9.27}, "Pt": {"Vzz_1e21_V_per_m2": 38.8, "asymmetry": 0.61, "Vzz_axis": "at 88° to its shortest bond (to Zn)"}, "Zn": {"Vzz_1e21_V_per_m2": -3.84, "asymmetry": 0.51, "isotope": "67Zn", "quadrupole_coupling_size_MHz": 11.3, "highest_NQR_line_MHz": 3.25}, "In": {"Vzz_1e21_V_per_m2": 2.85, "asymmetry": 0.28, "isotope": "115In", "quadrupole_coupling_size_MHz": 53.3, "highest_NQR_line_MHz": 8.82}}}, "structure": {"cell": {"a": 7.447, "b": 4.628, "c": 7.938, "beta": 107.75}, "sites": [["La", "2e", 0.1409, 0.25, 0.3384], ["La", "2e", 0.2937, 0.25, 0.9502], ["Pt", "2e", 0.8816, 0.25, 0.9168], ["Zn", "2e", 0.554, 0.25, 0.6749], ["In", "2e", 0.6625, 0.25, 0.3503]], "relaxed_in": "r²SCAN", "starting_structure": "a calculated one from the Alexandria database"}, "ground_state": {"method": "r²SCAN", "program": "dft", "energy_above_hull_meV_per_atom": 54, "magnetic_order": "none"}, "notes_on_the_results": {"notes": ["By Löwdin's projections in the DFT code, Pt's d orbitals hold 9.00 electrons, and dxy + dx²−y² − (dxz + dyz)/2 − dz² is −0.01, with z along the axis of Vzz. These counts move charge from anions to cations, so they compare only between sites with like neighbours, and to about 0.03 electron. A positive imbalance makes Vzz more positive, but uneven p orbitals, which aren't counted, often outweigh it.", "The gradient at Pt is what is left of large parts that cancel.", "At La1, La2, Zn and In, a coarser mesh of k-points may change the gradient by up to a quarter, or by 0.04 × 10²¹ V/m² where it is small."]}, "run_times": {"this_property": ["r²SCAN single point with electric field gradients (10 atoms, 1,584 k-points): 56 s on 16 vCPUs (Intel Xeon).", "r²SCAN single point with electric field gradients on a coarser k-mesh as a check (10 atoms, 756 k-points): 2.0 min on 4 vCPUs (Intel Xeon).", "r²SCAN single point (10 atoms, 336 k-points): 13 s on 16 vCPUs (AMD EPYC).", "Together these used 27 vCPU-minutes."]}}